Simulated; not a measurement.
{"formula": "Ca4Bi6O13", "space_group": "Amm2", "property": "surface energy and band edges", "of": {"face": "(0 1 0)", "termination": "half a plane of Bi2O, with 2 O at 1.56 Å beneath it as cut"}, "method": {"name": "r²SCAN on a slab", "program": "dft"}, "notes": ["The cut leaves half of one plane on each side, and a face that ends in a whole plane can have very different values.", "The cut breaks 4.7 Bi–O (2.08 Å) bonds per nm², besides 2.3 Bi–O (2.99 Å) contacts, for the two new faces together.", "The slab is bare and stoichiometric. A learned potential (PET-OMat) chose its cut and starting positions, from which r²SCAN relaxed it.", "The values leave out spin–orbit coupling.", "The remaining notes are on the crystal's structure and ground state.", "With spin–orbit coupling a gap in r²SCAN is usually too narrow, so it needn't be nearer the real one than the gap without."], "caution": "Some of these results are doubtful; see the notes after them.", "structure": {"cell": {"a": 7.229, "b": 17.473, "c": 5.935}, "sites": [["Ca", "8f", 0.2469, 0.2147, 0], ["Bi", "4c", 0.2723, 0, 0.0707], ["Bi", "4d", 0, 0.1118, 0.5495], ["Bi", "4e", 0.5, 0.1136, 0.558], ["O", "2a", 0, 0, 0.168], ["O", "4d", 0, 0.217, 0.7156], ["O", "4e", 0.5, 0.2203, 0.706], ["O", "8f", 0.2433, 0.1536, 0.3559], ["O", "8f", 0.267, 0.0895, 0.8401]], "relaxed_in": "r²SCAN", "starting_structure": "a calculated one from the Materials Project", "slab": {"atoms": 92, "thickness_A": 17.5, "surface_cell": {"a": 5.93, "b": 14.46, "gamma": 90.0}}}, "values": {"surface_energy_J_per_m2": null, "ionisation_energy_eV": null, "electron_affinity_eV": null}, "ground_state": {"method": "r²SCAN", "program": "dft", "energy_above_hull_meV_per_atom": 4, "magnetic_order": "none"}, "notes_on_the_results": {"notes": ["More than 3.5 Å below the face, neighbouring atoms move 0.6 Å against each other as the slab relaxes, so it may no longer be a piece of this crystal. So its figures are unreliable, and none is given as a value.", "The remaining notes are on the crystal's structure and ground state.", "The crystal's relaxation began in space group Pm with 23 atoms in the primitive cell, and ended within 0.03 Å of the higher symmetry of space group Amm2.", "Without spin–orbit coupling, a wide gap in r²SCAN of an oxide of Bi is typically within about 10% of the measured edge of absorption."], "on_the_method": {"known_error": "None applies, since it gives no value."}}, "run_times": {"this_property": ["The learned potential PET-OMat, first guess at the structure, which DFT may not use (23 atoms): 9 s on 4 vCPUs (AMD EPYC).", "The learned potential PET-OMat, screening and relaxations of candidate slabs, 4 runs: from 2.4 min (at most 128 atoms, 1 face) to 10 min (at most 128 atoms, 13 faces) on 16 vCPUs (AMD EPYC), summing to 19 min.", "r²SCAN relaxation in a fixed cell, 5 runs (6 k-points, cell with vacuum): from 35 s (46 atoms, 8 steps) to 83 s (92 atoms, 7 steps) on 16 vCPUs (AMD EPYC), summing to 4.5 min.", "r²SCAN single point, 7 runs: from 18 s (46 atoms, 24 k-points) to 61 s (92 atoms, 8 k-points, cell with vacuum) on 16 vCPUs (AMD EPYC), summing to 3.9 min.", "r²SCAN single point, 2 runs (23 atoms): 29 s (40 k-points) and 33 s (48 k-points) on 4 vCPUs (AMD EPYC).", "r²SCAN single point with band energies, 2 runs (69 atoms, bands at 22 k-points, cell with vacuum): 1.7 min (8 k-points) and 1.8 min (12 k-points) on 16 vCPUs (AMD EPYC).", "r²SCAN single point with band energies (23 atoms, 24 k-points, bands at 1 k-point): 15 s on 4 vCPUs (AMD EPYC).", "HSE06 single point with band energies (23 atoms, 24 k-points, bands at 2 k-points): 47 s on 16 vCPUs (AMD EPYC).", "HSE06 single point (46 atoms, 6 k-points, cell with vacuum): 1.8 min on 16 vCPUs (AMD EPYC).", "Together these used 9.1 vCPU-hours.", "These runs were for 3 cuts of its faces together."]}}